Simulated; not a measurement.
{"formula": "Fe2SiO4", "space_group": "Pnma", "property": "the elastic constants, and the bulk, shear and Young's moduli, in HSE06", "method": {"name": "small strains in HSE06, starting from the crystal as relaxed in HSE06", "program": "dft", "run_in": "HSE06", "as_run": ["The DFT code strained the relaxed crystal in HSE06. Its stresses aren't corrected for its coarse k-mesh, since r²SCAN may not hold this insulator's state."], "in_general": "The crystal is relaxed in HSE06, with D3 dispersion if its ground state is in HSE06+D3 or has layers, chains or molecules, and strained slightly along each independent direction, in its magnetic order. Each cell's atoms are relaxed on a coarse k-mesh, and r²SCAN's change of stress on a fine one corrects for that, except in magnetic, correlated or nearly gapless insulators. The moduli are Hill's means at 0 K. The DFT code relaxes the crystal and each strained cell's atoms, and gives the stresses. Our own scripts combine them and fit the constants."}, "notes": ["The DFT code strained the relaxed crystal in HSE06. Its stresses aren't corrected for its coarse k-mesh, since r²SCAN may not hold this insulator's state."], "values": {"bulk_modulus_in_HSE06_in_GPa": 136, "shear_modulus_in_HSE06_in_GPa": 45, "Young's_modulus_in_HSE06_in_GPa": 121}, "structure": {"cell": {"a": 10.497, "b": 6.081, "c": 4.822}, "sites": [["Fe", "4a", 0, 0, 0], ["Fe", "4c", 0.2194, 0.25, 0.4857], ["Si", "4c", 0.4028, 0.25, 0.9303], ["O", "4c", 0.0464, 0.25, 0.7096], ["O", "4c", 0.4089, 0.25, 0.2674], ["O", "8d", 0.1656, 0.5357, 0.2905]], "relaxed_in": "HSE06", "starting_structure": "a measured one from the Crystallography Open Database"}, "notes_on_the_results": {"notes": ["Elastic constants in GPa (atoms relaxed under strains of about 1%, x along a and y in the plane of a and b): C₁₁ = 171, C₁₂ = 95.5, C₁₃ = 91.6, C₂₂ = 248, C₂₃ = 96.4, C₃₃ = 267, C₄₄ = 43.6, C₅₅ = 55.8, C₆₆ = 18.1.", "A polycrystal, by Hill's mean: bulk modulus 136 GPa, shear modulus 44.7 GPa, Young's modulus 121 GPa, Poisson's ratio 0.35."]}, "run_times": {"this_calculation": ["HSE06 relaxation in a fixed cell for the elastic constants, 7 runs (28 atoms, 32 k-points, spin-polarised): from 48 min (7 steps) to 2.2 h (11 steps) on 16 vCPUs, summing to 9.7 h."]}}